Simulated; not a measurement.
{"material": "amorphous SiO₂/largely crystalline HfO₂ with an oxide layer of 50% Lu and 50% Sc", "family": "dipole layers between amorphous silica and largely crystalline hafnia", "design": {"dopant": "Sc", "codopant": "Lu", "share": 50}, "added_cations_1e14_per_cm2": {"Lu": 3.63, "Sc": 3.63}, "method": "Learned potentials made this structure. NEP89 quenched the two films, and PET-MAD relaxed them, and then, with every mass set to 25 u, melted the middle of the stack at 5000 K, held it at 3200 K for 4.5 ps, cooled it to 1400 K in 9 ps and then to 100 K, and relaxed it. r²SCAN at 500 eV (PAW, Γ point, dipole correction) then relaxed it for up to 12 steps, towards 0.12 eV/Å. Atoms tagged 0 stayed where the potentials put them, and those tagged 2 moved as one body. The undoped stacks' and crystalline oxides' values were calculated beforehand in the DFT code, with the same PAW files. A threshold shift is the vacuum step of a blank, which is the same stack with a layer of HfO₂, less this stack's.", "check_against_measurements": "This method missed its check: for six elements, differences between mean shifts were 0.32 V off, where 0.25 was allowed and predicting no change gives 0.44. That supports a large change's direction, and not its size. The other quantities are unchecked. No measured shift was compared for Lu. Measured with Sc alone, in other stacks: −0.05 V for a whole film of its oxide, with fixed charge taken out (Adachi et al., ECS Transactions 11(4), 157, 2007).", "limits": "There is no silicon channel, gate metal or fixed charge, and the layer was put at the interface by hand. The potentials have no explicit long-range electrostatics. PET-MAD's energies favour large dipoles more than r²SCAN's do, so it probably exaggerates differences between layers. The slab's free faces can set its gap. The melt's height is fixed by an assumed volume for each oxide, which the added thickness mostly repeats.", "note": "This is one small glass. Its step scatters from glass to glass by 0.6 to 1.2 V, depending on the layer, so only the mean of many is a prediction. A state's shares are as the DFT code divides it among the atoms, and another division would give other shares.", "zero_of_the_shifts": "The blank only adds HfO₂ to HfO₂, which should shift nothing, yet its vacuum step lies 0.26 ± 0.05 V from that of the stack with no layer, for an unknown cause. So the zero of these shifts is unsure by about that much, and those from the blank were mostly more negative than the measured ones. This layer's mean shift is negative from the blank and positive from the stack with no layer, so the calculation doesn't show which way it moves a threshold.", "threshold_shift_of_all_cells_V": {"mean": -0.151, "standard_error": 0.079, "cells": 128, "mean_from_the_stack_with_no_layer": 0.113}, "r2SCAN": {"vacuum_step_hafnia_less_silica_eV": -1.756, "slab_gap_eV": 3.787, "highest_filled_state_shares": {"O": 0.88, "Si": 0.03, "Hf": 0.0, "Sc": 0.0, "Lu": 0.09}, "lowest_empty_state_shares": {"O": 0.4, "Si": 0.0, "Hf": 0.6, "Sc": 0.0, "Lu": 0.0}, "threshold_shift_V": 0.79, "largest_force_left_eV_per_angstrom": 0.08, "dopants": {"Lu": {"effective_coordination_number": 4.55, "oxygen_bond_angstrom": 2.14, "share_of_its_oxygens_on_Si": 0.53, "share_of_its_oxygens_on_Hf": 0.33}, "Sc": {"effective_coordination_number": 4.53, "oxygen_bond_angstrom": 2.059, "share_of_its_oxygens_on_Si": 0.31, "share_of_its_oxygens_on_Hf": 0.69}}, "Si_O_Si_bridges": 43, "oxygens_on_one_Si": 10, "O_O_bonds": 0}, "HSE06_on_that_structure": {"vacuum_step_hafnia_less_silica_eV": -1.898, "slab_gap_eV": 4.888}, "structure_from_the_learned_potentials": {"cell_angstrom": [10.5, 10.5, 29.0], "elements": "O Si Si Si O O O Si O O O O O O O Si O O Si Si O O Si O O Si O O Si O Si O Si O Si O O O Si O O O O O Si Si O O O Si O O O O Si O O Si O O O O O Si O Si O Si Si Si O O O O Hf O O O Hf Hf O Hf O Hf Hf O O Hf O O O O Hf O O O O Hf Hf O O O Hf O O Hf O O O O Hf O Hf Hf O O Hf Hf Hf O O O O O O O O O Hf O O Hf Hf Hf Hf O O O O Hf O O O O Sc Sc O O O Lu Sc O O Sc O O Lu O O Lu O O O Lu", "tags": "00010101100101010011101101110001011110000001000010010101011110101100010112121211111222221212111212222222112122211212121121221211112122121122211111111111111111111111", "positions_angstrom": [[7.743, 0.365, 5.629], [9.655, 6.299, 8.248], [7.18, 1.645, 6.504], [8.436, 6.787, 11.136], [1.966, 5.513, 5.831], [2.88, 3.795, 9.854], [10.245, 7.582, 7.463], [2.705, 9.463, 10.38], [1.914, 0.312, 10.914], [6.762, 8.245, 5.435], [7.498, 1.3, 8.082], [9.837, 10.467, 10.269], [8.402, 5.485, 7.597], [6.084, 1.421, 13.699], [0.429, 5.288, 8.17], [0.484, 0.124, 14.37], [3.124, 0.401, 6.856], [3.268, 7.054, 7.594], [1.873, 8.294, 12.849], [3.747, 3.348, 11.189], [6.897, 6.279, 11.092], [9.973, 4.476, 5.878], [5.284, 6.077, 11.218], [4.791, 6.962, 12.481], [5.882, 6.712, 7.422], [9.392, 4.73, 13.316], [8.596, 8.359, 11.542], [7.184, 10.081, 10.189], [1.796, 0.036, 7.726], [5.55, 1.588, 6.305], [4.544, 6.226, 8.18], [1.955, 8.252, 11.22], [3.195, 3.532, 8.272], [9.186, 6.672, 9.72], [1.047, 2.707, 12.523], [0.749, 1.521, 13.609], [0.367, 4.058, 13.132], [1.057, 1.199, 8.62], [6.973, 10.341, 8.631], [4.412, 6.795, 5.295], [4.245, 4.676, 7.798], [9.366, 8.758, 5.444], [4.045, 2.17, 8.381], [4.747, 4.598, 11.585], [7.913, 9.271, 6.024], [8.308, 4.665, 6.2], [7.144, 5.593, 5.396], [2.264, 9.379, 8.771], [4.69, 2.083, 11.077], [2.872, 6.86, 6.016], [5.365, 10.351, 8.273], [4.674, 6.486, 9.769], [7.734, 9.245, 7.673], [4.234, 9.599, 10.784], [6.051, 6.814, 5.81], [0.35, 2.312, 11.087], [7.751, 3.126, 6.174], [8.581, 9.924, 11.125], [1.669, 6.846, 13.505], [3.28, 8.951, 13.376], [2.464, 4.72, 15.98], [1.903, 3.441, 7.26], [9.216, 5.899, 12.216], [0.908, 4.65, 6.737], [1.018, 7.528, 16.253], [4.673, 8.153, 13.544], [0.64, 10.018, 6.754], [0.274, 8.526, 6.263], [4.538, 0.976, 7.423], [0.636, 0.979, 10.197], [1.712, 7.989, 5.626], [9.552, 5.491, 14.785], [0.733, 9.279, 18.076], [2.192, 5.76, 21.883], [10.268, 2.318, 19.526], [10.165, 2.264, 21.677], [0.915, 2.343, 17.883], [2.193, 9.26, 21.886], [4.553, 2.318, 19.494], [4.71, 5.872, 19.537], [8.531, 1.807, 18.563], [9.914, 5.683, 19.564], [3.803, 0.576, 16.106], [3.659, 9.259, 23.284], [6.323, 0.516, 22.182], [7.438, 2.267, 21.884], [4.91, 5.765, 21.7], [6.323, 7.514, 22.182], [3.376, 2.478, 17.804], [4.954, 0.513, 23.656], [3.329, 5.962, 17.943], [7.769, 4.016, 23.7], [10.039, 9.174, 19.656], [6.079, 7.482, 20.05], [0.932, 4.007, 19.982], [7.436, 9.266, 21.887], [3.318, 9.07, 17.699], [3.658, 2.258, 23.284], [8.915, 2.264, 23.264], [10.208, 7.514, 23.631], [7.767, 0.517, 23.699], [10.164, 5.763, 21.677], [3.657, 5.759, 23.282], [4.91, 9.264, 21.7], [0.827, 7.518, 19.983], [2.408, 0.641, 17.423], [2.51, 7.508, 23.7], [3.463, 0.518, 19.409], [2.511, 4.009, 23.7], [4.954, 7.51, 23.657], [1.079, 0.509, 22.165], [5.886, 9.201, 13.432], [1.96, 7.521, 18.214], [1.078, 4.009, 22.162], [6.138, 5.193, 15.016], [2.51, 0.509, 23.705], [7.484, 3.671, 18.441], [8.915, 5.763, 23.264], [2.156, 4.09, 18.066], [3.561, 4.124, 19.649], [10.209, 4.011, 23.632], [8.83, 7.456, 19.769], [10.206, 0.514, 23.632], [4.954, 4.013, 23.658], [6.044, 0.425, 19.989], [4.911, 2.266, 21.701], [6.09, 4.115, 19.946], [5.874, 6.106, 17.764], [4.531, 9.273, 19.592], [3.479, 7.566, 19.808], [2.193, 2.258, 21.886], [7.386, 7.554, 18.355], [1.078, 7.51, 22.162], [8.914, 9.264, 23.264], [7.051, 0.466, 18.143], [7.437, 5.764, 21.885], [8.94, 3.916, 19.828], [8.546, 9.536, 18.326], [7.768, 7.514, 23.699], [6.323, 4.015, 22.183], [10.164, 9.264, 21.677], [0.456, 0.492, 20.074], [6.648, 0.138, 16.231], [5.891, 9.104, 18.06], [10.054, 8.904, 16.416], [7.906, 5.648, 15.995], [8.336, 5.618, 18.108], [0.767, 9.379, 13.359], [7.727, 3.643, 16.433], [6.686, 3.189, 14.575], [1.09, 5.894, 15.089], [8.223, 3.67, 13.353], [5.996, 2.254, 18.1], [4.836, 9.52, 16.251], [1.188, 0.014, 15.828], [9.464, 10.24, 14.909], [5.576, 0.411, 11.782], [4.628, 7.712, 15.145], [0.734, 5.705, 18.066], [4.441, 5.809, 16.057], [8.106, 0.342, 12.316], [2.61, 3.075, 12.348], [8.271, 7.676, 16.462], [7.421, 10.394, 14.264]]}, "structure_after_r2SCAN": {"cell_angstrom": [10.5, 10.5, 29.0], "elements": "O Si Si Si O O O Si O O O O O O O Si O O Si Si O O Si O O Si O O Si O Si O Si O Si O O O Si O O O O O Si Si O O O Si O O O O Si O O Si O O O O O Si O Si O Si Si Si O O O O Hf O O O Hf Hf O Hf O Hf Hf O O Hf O O O O Hf O O O O Hf Hf O O O Hf O O Hf O O O O Hf O Hf Hf O O Hf Hf Hf O O O O O O O O O Hf O O Hf Hf Hf Hf O O O O Hf O O O O Sc Sc O O O Lu Sc O O Sc O O Lu O O Lu O O O Lu", "tags": "00010101100101010011101101110001011110000001000010010101011110101100010112121211111222221212111212222222112122211212121121221211112122121122211111111111111111111111", "positions_angstrom": [[7.743, 0.365, 5.629], [9.655, 6.299, 8.248], [7.18, 1.645, 6.504], [8.416, 6.825, 11.12], [1.966, 5.513, 5.831], [2.867, 3.816, 9.845], [10.245, 7.582, 7.463], [2.703, 9.479, 10.371], [1.923, 0.334, 10.911], [6.762, 8.245, 5.435], [7.498, 1.3, 8.082], [9.85, 10.488, 10.254], [8.402, 5.485, 7.597], [6.082, 1.444, 13.645], [0.429, 5.288, 8.17], [0.467, 0.193, 14.33], [3.124, 0.401, 6.856], [3.268, 7.054, 7.594], [1.862, 8.353, 12.839], [3.732, 3.394, 11.179], [6.868, 6.348, 11.107], [9.973, 4.476, 5.878], [5.259, 6.114, 11.214], [4.722, 6.987, 12.47], [5.882, 6.712, 7.422], [9.357, 4.766, 13.289], [8.607, 8.389, 11.529], [7.195, 10.101, 10.187], [1.796, 0.036, 7.726], [5.55, 1.588, 6.305], [4.544, 6.226, 8.18], [1.947, 8.283, 11.217], [3.195, 3.532, 8.272], [9.163, 6.684, 9.709], [1.037, 2.767, 12.489], [0.746, 1.584, 13.576], [0.334, 4.104, 13.105], [1.057, 1.199, 8.62], [6.973, 10.341, 8.631], [4.412, 6.795, 5.295], [4.245, 4.676, 7.798], [9.366, 8.758, 5.444], [4.045, 2.17, 8.381], [4.751, 4.625, 11.585], [7.913, 9.271, 6.024], [8.308, 4.665, 6.2], [7.144, 5.593, 5.396], [2.264, 9.379, 8.771], [4.662, 2.122, 11.049], [2.872, 6.86, 6.016], [5.365, 10.351, 8.273], [4.656, 6.504, 9.764], [7.734, 9.245, 7.673], [4.236, 9.61, 10.763], [6.051, 6.814, 5.81], [0.362, 2.35, 11.056], [7.751, 3.126, 6.174], [8.599, 9.953, 11.116], [1.675, 6.906, 13.501], [3.265, 9.027, 13.365], [2.417, 4.797, 15.93], [1.903, 3.441, 7.26], [9.192, 5.928, 12.192], [0.908, 4.65, 6.737], [0.979, 7.603, 16.194], [4.651, 8.207, 13.5], [0.64, 10.018, 6.754], [0.274, 8.526, 6.263], [4.538, 0.976, 7.423], [0.646, 0.999, 10.191], [1.712, 7.989, 5.626], [9.505, 5.547, 14.747], [0.667, 9.348, 18.008], [2.108, 5.857, 21.812], [10.208, 2.413, 19.448], [10.081, 2.362, 21.605], [0.869, 2.435, 17.818], [2.108, 9.358, 21.814], [4.498, 2.428, 19.423], [4.649, 5.974, 19.464], [8.474, 1.909, 18.494], [9.85, 5.782, 19.489], [3.787, 0.693, 16.071], [3.574, 9.356, 23.212], [6.238, 0.614, 22.11], [7.354, 2.365, 21.813], [4.826, 5.863, 21.628], [6.238, 7.612, 22.11], [3.336, 2.594, 17.739], [4.869, 0.61, 23.585], [3.276, 6.06, 17.881], [7.684, 4.114, 23.629], [9.982, 9.271, 19.585], [6.017, 7.58, 19.979], [0.866, 4.102, 19.913], [7.351, 9.363, 21.815], [3.257, 9.173, 17.635], [3.574, 2.356, 23.212], [8.831, 2.362, 23.193], [10.123, 7.612, 23.56], [7.683, 0.615, 23.628], [10.079, 5.861, 21.605], [3.573, 5.857, 23.21], [4.826, 9.362, 21.629], [0.764, 7.613, 19.919], [2.374, 0.75, 17.36], [2.426, 7.606, 23.628], [3.408, 0.625, 19.339], [2.426, 4.107, 23.628], [4.869, 7.608, 23.585], [0.994, 0.607, 22.093], [5.887, 9.218, 13.366], [1.906, 7.614, 18.152], [0.994, 4.107, 22.09], [6.086, 5.269, 14.941], [2.426, 0.606, 23.633], [7.429, 3.771, 18.38], [8.831, 5.861, 23.192], [2.102, 4.187, 18.007], [3.498, 4.232, 19.587], [10.124, 4.108, 23.561], [8.774, 7.555, 19.693], [10.121, 0.612, 23.56], [4.869, 4.11, 23.586], [5.981, 0.521, 19.926], [4.827, 2.364, 21.629], [6.026, 4.218, 19.879], [5.819, 6.21, 17.682], [4.467, 9.374, 19.522], [3.416, 7.666, 19.746], [2.109, 2.356, 21.814], [7.33, 7.659, 18.287], [0.993, 7.608, 22.09], [8.83, 9.361, 23.193], [6.994, 0.567, 18.08], [7.353, 5.862, 21.813], [8.884, 4.016, 19.762], [8.472, 9.636, 18.287], [7.684, 7.611, 23.627], [6.238, 4.112, 22.111], [10.079, 9.362, 21.605], [0.398, 0.589, 19.999], [6.61, 0.225, 16.175], [5.829, 9.207, 17.997], [10.016, 8.969, 16.348], [7.836, 5.746, 15.928], [8.276, 5.721, 18.045], [0.742, 9.428, 13.344], [7.674, 3.748, 16.378], [6.616, 3.24, 14.534], [1.034, 5.948, 15.052], [8.182, 3.711, 13.331], [5.942, 2.356, 18.032], [4.783, 9.61, 16.194], [1.172, 0.096, 15.784], [9.448, 10.328, 14.876], [5.573, 0.458, 11.734], [4.612, 7.787, 15.105], [0.673, 5.802, 17.999], [4.388, 5.88, 15.981], [8.153, 0.38, 12.306], [2.6, 3.149, 12.347], [8.221, 7.776, 16.391], [7.402, 10.417, 14.227]]}, "run_times": ["melt and quench of 2 cells with the learned potential PET-MAD, 64 runs (164 atoms): 2,068 to 5,318 s each on 4 vCPUs (AMD EPYC, Intel Xeon).", "r²SCAN relaxation, 128 runs (164 atoms): 130 to 958 s each on 16 vCPUs (AMD EPYC, Intel Xeon).", "HSE06 single point, 4 runs (164 atoms): 495 to 709 s each on 16 vCPUs (AMD EPYC)."]}